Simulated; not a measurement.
{"formula": "C5H6N2S", "space_group": "C2/c", "property": "effective masses", "method": {"name": "r²SCAN+rVV10 without spin–orbit coupling or phonons, as the bare bands' conductivity masses, averaged over each edge's carriers at 300 K", "program": "The DFT code and BoltzTraP2 26.3.1"}, "notes": ["A carrier's mass is the harmonic mean over directions.", "The distance to the next band is the least at one k-point, among the states within 0.1 eV of the edge.", "Coordinates of k are in the reciprocal axes of the conventional cell.", "The remaining notes are on the crystal's structure and ground state.", "In a crystal of molecules, the gap in r²SCAN+rVV10 was typically 35 to 45% narrower than by G₀W₀ in our tests."], "structure": {"cell": {"a": 16.227, "b": 7.289, "c": 9.614, "beta": 100.71}, "sites": [["C", "8f", 0.0238, 0.2159, 0.4392], ["C", "8f", 0.0868, 0.1148, 0.3952], ["C", "8f", 0.1342, 0.2202, 0.6162], ["C", "8f", 0.1563, 0.1172, 0.506], ["C", "8f", 0.1799, 0.2624, 0.7549], ["H", "8f", 0.0182, 0.3468, 0.6316], ["H", "8f", 0.0394, 0.2466, 0.1133], ["H", "8f", 0.0824, 0.0452, 0.295], ["H", "8f", 0.2164, 0.0524, 0.5072], ["H", "8f", 0.2103, 0.287, 0.1088], ["H", "8f", 0.2141, 0.3725, 0.279], ["N", "8f", 0.0531, 0.2787, 0.5709], ["N", "8f", 0.2416, 0.2978, 0.2105], ["S", "8f", 0.1359, 0.3884, 0.871]], "relaxed_in": "r²SCAN+rVV10", "starting_structure": "a measured one from the Crystallography Open Database"}, "values": {"electron_mass_mₑ": 8.0, "electron_masses_by_direction_mₑ": {"at 21° from [101]": 3.6, "along b": 15, "at 8° from [10−1]": 32}, "electron_density_of_states_mass_mₑ": 12, "effective_density_of_conduction_states_at_300_K_per_cm3": 1e+21, "conduction_bottom_at": "near k = (0.01, 0.16, 0.01)", "distance_to_the_next_conduction_band_eV": 0.0, "hole_mass_mₑ": 8.1, "hole_masses_by_direction_mₑ": {"along b": 6.4, "along [10−1]": 7.8, "at 28° from [101]": 11}, "hole_density_of_states_mass_mₑ": 11, "effective_density_of_valence_states_at_300_K_per_cm3": 9.3e+20, "valence_top_at": "Γ", "distance_to_the_next_valence_band_eV": 0.0}, "ground_state": {"method": "r²SCAN+rVV10", "program": "dft", "energy_above_hull_meV_per_atom": 157, "magnetic_order": "none"}, "notes_on_the_results": {"notes": ["Two bands meet at the valence top, to within 5 meV.", "The remaining notes are on the crystal's structure and ground state.", "Its volume ends 6% smaller than in the measured structure from which it began. The calculation leaves out thermal and zero-point expansion."], "on_the_method": {"known_error": "We have no test on crystals of molecules or on bands as narrow as its electrons' and holes', whose masses depend strongly on the functional, and whose real carriers often hop as small polarons."}}, "run_times": {"this_property": ["r²SCAN+rVV10 single point with band energies, 6 runs (56 atoms, 24 k-points): from 6 s (bands at 1 k-point) to 45 s (bands at 216 k-points) on 16 vCPUs, summing to 2.7 min.", "BoltzTraP2, band interpolation and Boltzmann transport (56 atoms, 11 bands, 478 irreducible k-points): 5 s on 4 vCPUs (Intel Xeon).", "Together these used 43 vCPU-minutes."]}}